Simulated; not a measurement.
{"formula": "Be", "space_group": "P6_3/mmc", "property": "the optical frequencies, with the atoms that move in each", "method": {"name": "lattice dynamics at Γ, starting from the crystal as relaxed in BEEF-vdW", "program": "VASP 6.6.1", "run_in": "BEEF-vdW", "as_run": ["VASP calculated the vibrations at Γ from displacements in BEEF-vdW, for the relaxed crystal."], "in_general": "The harmonic frequencies at the zone centre of the primitive cell are calculated in the ground state's own method and magnetic order, for a metal or an insulator. They leave out the longitudinal shift, anharmonicity and the rest of the zone, so they can't show that a crystal is stable. Against 15 or more crystals' measurements, r²SCAN's and HSE06's highest frequency was typically 2 or 3% off, more if soft. Our DFT code gives the force constants, or VASP the forces on displaced atoms, from which our own scripts take them. The scripts impose the crystal's symmetry and the acoustic sum rule, and find the modes."}, "notes": ["VASP calculated the vibrations at Γ from displacements in BEEF-vdW, for the relaxed crystal."], "structure": {"cell": {"a": 2.264, "c": 3.554}, "sites": [["Be", "2c", "1/3", "2/3", 0.25]], "relaxed_in": "BEEF-vdW", "starting_structure": "a measured one from the Crystallography Open Database"}, "values": {"lowest_optical_vibration_at_Γ_in_cm⁻¹": 469, "highest_vibration_at_Γ_without_the_longitudinal_shift_in_cm⁻¹": 708}, "notes_on_the_results": {"notes": ["Optical vibrations at Γ in cm⁻¹: 469 (×2), 708.", "The root mean square of all the frequencies at Γ, with the three acoustic ones as zero, is 396 cm⁻¹."]}, "run_times": {"this_calculation": ["VASP, BEEF-vdW forces in one displaced cell for Γ phonons, 2 runs (2 atoms, 15,979 k-points): 52 to 68 s each on 16 vCPUs (AMD EPYC)."]}}